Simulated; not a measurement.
{"formula": "In2Ge2O7", "space_group": "C2/m", "property": "Bader charges", "method": {"name": "r²SCAN, with Bader's analysis of the density", "program": "our DFT code", "known_error": "In our tests on over 100 crystals, our DFT code's and VASP's mean charges of an element differed by 0.01 e in the median, and by about 0.3 e at most, in perchlorates, where our DFT code's match a calculation with all the electrons."}, "notes": ["Sites are numbered by element in the order of the structure's list, and are given only where an element's atoms differ by 0.05 e or more.", "A Bader charge is not an oxidation state: in a salt it's usually smaller, and in an alloy it also counts how the atoms share the space.", "Our own script averages the atoms' charges, and gives any maximum of the density on a bond between two like atoms of a non-metal or metalloid to those atoms.", "The remaining notes are on the crystal's structure and ground state.", "The gap in r²SCAN is typically 20 to 30% too narrow, by our tests."], "values": {"mean_charges_e": {"In": 2.05, "Ge": 2.54, "O": -1.31}, "charges_of_unlike_sites_e": {"O1": -1.37, "O2": -1.31, "O3": -1.29}, "mean_basin_volumes_Å3": {"In": 12.4, "Ge": 7.3, "O": 14.8}}, "structure": {"cell": {"a": 6.7, "b": 8.825, "c": 4.944, "beta": 102.47}, "sites": [["In", "4g", 0, 0.3072, 0], ["Ge", "4i", 0.2338, 0, 0.407], ["O", "2c", 0, 0, 0.5], ["O", "4i", 0.4087, 0, 0.7269], ["O", "8j", 0.2399, 0.1654, 0.2116]], "relaxed_in": "r²SCAN", "starting_structure": "a measured one from the Crystallography Open Database"}, "ground_state": {"method": "r²SCAN", "program": "our DFT code", "energy_above_hull_meV_per_atom": 0, "magnetic_order": "none"}, "run_times": {"this_property": ["Our DFT code, r²SCAN single point with Bader charges (11 atoms, 288 k-points): 11 s on 4 vCPUs (AMD EPYC)."]}}